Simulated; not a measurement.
{"formula": "SbS2", "space_group": "C2/m", "property": "point defect", "of": {"defect": "S vacancy", "site": ["S", "4i", 0.4187, 0, 0.4486]}, "method": {"name": "r²SCAN+rVV10 supercell at one k-point, searched from several starting structures in PBEsol, corrected for its size, and set against HSE06's band edges", "program": "VASP 6.6.1, with our DFT code for the band edges and the permittivity, and pydefect 0.10.1 for the correction", "known_error": "Seven anion vacancies' levels were 0.6 eV from measured ones on average; formation energies were 0.5 eV off for Schottky and Frenkel pairs, nearly all in halides, and a like calculation of neutral oxygen vacancies was 0.8 eV off."}, "notes": ["The remaining notes are on the crystal's structure and ground state.", "The gap in r²SCAN+rVV10 is typically 20 to 30% too narrow, by our tests."], "values": {"host_band_gap_eV": 1.72, "stable_charges": [0, -2], "transition_levels": [{"charges": "0/-2", "above_valence_band_eV": 1.16, "below_conduction_band_eV": 0.56}], "formation_energy_with_fermi_level_at_valence_band_top_eV": {"0": 0.39, "-1": 1.75, "-2": 2.72}, "formation_energy_with_fermi_level_in_mid_gap_eV": 0.39, "growth_for_these_energies": {"favours_the_defect": "most", "chemical_potentials_from_elements_at_0_K_eV": {"S": 0.0}, "in_equilibrium_with": ["the phases into which the crystal would decompose, in its place", "elemental S"]}, "capture_of_a_carrier": {"charge_before": -2, "captures": "hole", "zero_phonon_line_eV": 0.97, "relaxation_energy_eV": 0.6, "mean_phonon_energy_meV": 14, "huang_rhys_factor": 41.9, "classical_barrier_to_nonradiative_capture_eV": 0.06, "emission_peak_if_radiative_eV": null, "emission_width_at_300_K_eV": null}}, "structure": {"cell": {"a": 15.302, "b": 3.91, "c": 11.586, "beta": 124.03}, "sites": [["Sb", "4i", 0.1174, 0, 0.4148], ["Sb", "4i", 0.1868, 0, 0.0783], ["S", "4i", 0.168, 0, 0.8527], ["S", "4i", 0.2874, 0, 0.6442], ["S", "4i", 0.4187, 0, 0.4486], ["S", "4i", 0.4686, 0, 0.0597]], "relaxed_in": "r²SCAN+rVV10", "starting_structure": "a calculated one from the Open Quantum Materials Database"}, "ground_state": {"method": "r²SCAN+rVV10", "program": "our DFT code", "energy_above_hull_meV_per_atom": 7, "magnetic_order": "none"}, "notes_on_the_results": {"notes": ["Charges from +2 to −2 were calculated, in a supercell of 48 atoms whose images lie 9.6 Å apart. There, at one mean-value k-point, away from Γ, VASP relaxed ten defect structures with PBEsol, and then, with r²SCAN+rVV10, the best at each charge that the defect held. A relaxation stops, often at its first step in the second functional, once it is predicted to gain under 4 meV more in the first or 8 meV in the second, and that gain is counted. One that runs out of steps may have up to 50 meV left. The size correction (after Kumagai and Oba) uses a static permittivity taken as 9 to over 200 by axis. In our DFT code's perturbation theory with r²SCAN a polar vibration is too near zero in frequency to fix the permittivity, and that vibration is taken as real and very soft. Of three sites it is on the one that is lowest at a charge of 0, by 0.14 and 0.89 eV in PBEsol. Its other charges were started only there, and on another site its levels may differ. Of the four sites that S has, only three were calculated.", "Aligned by the mean electrostatic potential, HSE06's valence-band top lies 0.26 eV below r²SCAN+rVV10's, and its conduction-band bottom 0.17 eV above r²SCAN+rVV10's, whose gap is 1.29 eV with the supercell's settings. These values leave out spin–orbit coupling, which narrows the ground state's gap by 0.03 eV. Unless it is said below, a deep level stays put while those edges move, so its depth changes by that edge's shift.", "The level (0/−2) takes more than one electron at once (negative U), and there the charge −1 lies 0.19 eV higher.", "At a charge of 0, its nearest S (at first 2.07 Å away) moves about 0.2 Å inwards. At a charge of −2, its nearest S (at first 2.07 Å away) moves about 0.25 Å inwards, and two Sb have formed a bond of 3.01 Å.", "These energies put the crystal 7 meV per atom above its competing phases of other formulas, which is within the functional's error, so it is taken as level with them, which narrows the chemical potentials' range or fixes them.", "At a charge of −2 the defect can capture a hole from the valence-band top, which frees 0.97 eV. The atoms then move, by 7.3 amu^½ Å in mass-weighted distance, and give 0.60 eV to phonons, so the emission peaks at 0.37 eV. Of that relaxation, 0.13 eV is the correction for the cell's size, mostly for the ions' polarisation beyond it. The motion and its forces are only those within the cell. By the forces that set off that motion, the phonons' mean energy is 14 meV, and so the Huang–Rhys factor is 42. That makes the band 0.22 eV wide at half its height in the cold, and 0.42 eV at 300 K. The two states' parabolas cross 0.06 eV up, which is the classical barrier to capture without light. Any error in HSE06's gap passes into these energies. This capture is at the level (−1/−2), 0.97 eV above the valence-band top and 0.75 eV below the conduction-band bottom. That isn't among the levels above, since the state at a charge of −1 misses being stable by 0.19 eV where it comes nearest. In that state, with one unpaired electron and 48% of the atoms' spin on one Sb, its nearest S (at first 2.07 Å away) moves about 0.15 Å inwards. Stiff modes rule the phonons' mean energy, so the Huang–Rhys factor is a lower bound. By these energies so much of what the capture frees goes to phonons that it would hardly give light, so its peak and width are only for information. In our tests in GaN, this method's emission peaks were 0.15 to 0.9 eV too low.", "With the Fermi level less than 0.36 eV below the conduction-band bottom its energy is below zero, so it would form until it had pushed the Fermi level back."]}, "run_times": {"this_property": ["Our DFT code, r²SCAN single point, 2 runs (12 atoms): 7 s (36 k-points) and 11 s (144 k-points) on 4 vCPUs (AMD EPYC).", "Our DFT code, r²SCAN single point with band energies (12 atoms, 36 k-points, bands at 99 k-points): 7 s on 16 vCPUs (AMD EPYC).", "Our DFT code, r²SCAN single point with band energies, 3 runs (12 atoms, 36 k-points): from 12 s (bands at 29 k-points) to 15 s (bands at 49 k-points) on 4 vCPUs (AMD EPYC), summing to 41 s.", "Our DFT code, HSE06 single point with band energies (12 atoms, 54 k-points, bands at 5 k-points): 75 s on 16 vCPUs (AMD EPYC).", "Our DFT code, r²SCAN single point with band energies (12 atoms, 81 k-points, bands at 4 k-points): 8 s on 4 vCPUs (AMD EPYC).", "Our DFT code, r²SCAN DFPT Γ-point phonons, permittivity and Born charges with their ground state (12 atoms, 54 k-points, further k-points of its own for the field's response): 2.3 min on 4 vCPUs (AMD EPYC).", "Our DFT code, r²SCAN DFPT Γ-point phonons with their ground state (12 atoms, 216 k-points): 6 s on one H100 GPU.", "pydefect, finite-size charge corrections, 11 runs: 2 to 4 s each on 4 vCPUs, summing to 30 s.", "Its runs, timed or not, include those on the perfect crystal, and any on an element, but not those behind its hull of competing phases."]}}